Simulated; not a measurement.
{"formula": "Sr2CoTaO6", "space_group": "Fm-3m", "property": "point defect", "of": {"defect": "Sr on Ta's site"}, "method": {"name": "DD-RSH-CAM supercell at one k-point, with the atoms held where r²SCAN left them after a search in PBEsol, and corrected for its size", "program": "VASP 6.6.1, with our DFT code for the band gap and the permittivities, and pydefect 0.10.1 for the correction"}, "notes": ["Each charge's spin was chosen at a k-point that splits degenerate levels, and in PBEsol unless another came close there, so a higher one may be the true one. Only the nearest neighbours are listed, so longer bonds may be left out. The host's Co may turn high-spin beside a defect, which wasn't sought, so lower states may have been missed.", "The remaining notes are on the crystal's structure and ground state.", "The gap in r²SCAN is typically 20 to 30% too narrow, by our tests."], "caution": "Some of these results are doubtful; see the notes after them.", "structure": {"cell": {"a": 7.765}, "sites": [["Sr", "8c", 0.25, 0.25, 0.25], ["Co", "4a", 0, 0, 0], ["Ta", "4b", 0.5, 0.5, 0.5], ["O", "24e", 0.2461, 0, 0]], "relaxed_in": "r²SCAN", "starting_structure": "a calculated one from the Open Quantum Materials Database"}, "values": {"host_band_gap_eV": 5.68, "stable_charges": null, "transition_levels": [{"charges": "+1/0", "above_valence_band_eV": null, "below_conduction_band_eV": null}, {"charges": "0/-2", "above_valence_band_eV": null, "below_conduction_band_eV": null}, {"charges": "-2/-3", "above_valence_band_eV": null, "below_conduction_band_eV": null}]}, "ground_state": {"method": "r²SCAN", "program": "our DFT code", "energy_above_hull_meV_per_atom": 0, "magnetic_order": "none"}, "notes_on_the_results": {"notes": ["Charges from +1 to −3 were calculated, in a supercell of 60 atoms whose images lie 9.5 Å apart. There, at one mean-value k-point, away from Γ, VASP relaxed 17 defect structures with PBEsol, and then, with r²SCAN, the best at each charge that the defect held. A relaxation stops, often at its first step in the second functional, once it is predicted to gain under 4 meV more in the first or 8 meV in the second, and that gain is counted. One that runs out of steps may have up to 50 meV left. The size correction (after Kumagai and Oba) uses a static permittivity of 21.", "VASP then ran DD-RSH-CAM on six of the defect's structures and on the perfect cell, with the atoms held. Those are the states that were stable in r²SCAN or might become so, and the hybrid hasn't tested any other charge. The valence-band top is the perfect cell's highest level, moved by r²SCAN's step from its k-point to the true top, and the gap of 5.7 eV is DD-RSH-CAM's by our DFT code. These values leave out spin–orbit coupling, which narrows the ground state's gap by 0.03 eV. DD-RSH-CAM's share of exact exchange falls from 100% at short range to 18% at long range, which is the inverse of the crystal's electronic permittivity, and is half way between at 0.3 Å. Where a band edge is made of d levels whose shell isn't full, DD-RSH-CAM's gap can be far too wide: by 1 to 3 eV in the monoxides from MnO to NiO (Liu et al., 2020, J. Phys.: Condens. Matter 32, 015502). In our tests it is 0.7 eV too wide in TiO₂, whose shell is empty, and in LiCoO₂, whose cobalt has no moment, it is 6.5 eV where HSE06 gives 4.2.", "As the Fermi level rises through the gap, the defect's charge seems to go from +1 to 0, then −2, then −3. (+1/0) isn't settled, and came out 1.19 eV above the valence-band top and 4.49 eV below the conduction-band bottom. (0/−2) isn't settled, and came out 1.35 eV above the valence-band top and 4.33 eV below the conduction-band bottom. It takes more than one electron at once (negative U), and there the charge −1 lies 0.32 eV higher. (−2/−3) isn't settled, and came out 2.04 eV above the valence-band top and 3.64 eV below the conduction-band bottom.", "Counting from the valence-band top, the study from r²SCAN's energies, in HSE06's gap of 4.0 eV, has (0/−1) at 1.80 eV; (−1/−2) at 2.17 eV; (−2/−3) at 2.37 eV. That puts (0/−1) 2.18 eV, (−1/−2) 1.81 eV and (−2/−3) 1.61 eV below HSE06's conduction-band bottom. Not all of that study's levels are settled.", "At a charge of −3, it has 6 O at 2.19 Å, where Ta had 6 O at 1.97 Å. At a charge of −2, with one unpaired electron and 68% of the atoms' spin on one Co, it has 6 O at 2.19 to 2.23 Å, where Ta had 6 O at 1.97 Å. At a charge of 0, with one unpaired electron and 57% of the atoms' spin on two Co, it has 6 O at 2.21 Å, where Ta had 6 O at 1.97 Å. At a charge of +1, with four unpaired electrons and 72% of the atoms' spin on two Co and two O, it has 6 O at 2.21 Å, where Ta had 6 O at 1.97 Å.", "At a charge of −1, DD-RSH-CAM leaves a force of 2.6 eV/Å, net of any in the perfect cell, on an atom of a localised state that misses being stable by 0.32 eV, so that state might gain up to some tenths of an eV by relaxing.", "At a charge of 0 the host's own atoms have taken moments in the hybrid, which the runs without spin lack. That can make it far too stable, so these levels and energies can't be trusted. This method has missed carriers that trap themselves on low-spin Co in its oxides, so it may miss one on Co here, and a level near a band edge may in truth be deeper."], "on_the_method": {"known_error": "This sort of defect wasn't checked systematically, but donors' levels deeper than 0.1 eV were 0.4 eV from measured ones on average, and anion vacancies' 0.2 eV."}}, "run_times": {"this_property": ["Our DFT code, r²SCAN DFPT permittivity and Born charges with their ground state (10 atoms, 5×5×5 k-mesh, further k-points of its own for the field's response): 43 s on 4 vCPUs (AMD EPYC).", "Our DFT code, RPA@r²SCAN dielectric matrix at one q-point with its ground state (10 atoms, 4 k-points, 1,051 empty bands, 150 eV screening cutoff): 7 s on 16 vCPUs (AMD EPYC).", "Our DFT code, DD-RSH-CAM single point (10 atoms, 5×5×5 k-mesh): 18 s on 16 vCPUs (AMD EPYC).", "Our DFT code, DD-RSH-CAM's screened stand-in single point with band energies (10 atoms, 5×5×5 k-mesh, bands at 1 k-point): 26 s on 16 vCPUs (AMD EPYC).", "Our DFT code, r²SCAN single point (10 atoms, 5×5×5 k-mesh): 5 s on 4 vCPUs (AMD EPYC).", "Our DFT code, HSE06 single point with band energies (10 atoms, 5×5×5 k-mesh, bands at 1 k-point): 11 s on 16 vCPUs (AMD EPYC).", "Our DFT code, r²SCAN single point with band energies (10 atoms, 6×6×6 k-mesh, bands at 4 k-points): 6 s on 4 vCPUs (AMD EPYC).", "Our DFT code, r²SCAN DFPT Γ-point phonons, permittivity and Born charges with their ground state (10 atoms, 5×5×5 k-mesh, further k-points of its own for the field's response): 27 s on 16 vCPUs (AMD EPYC).", "pydefect, finite-size charge corrections, 29 runs: 2 to 3 s each on 4 vCPUs (AMD EPYC), summing to 80 s.", "Its runs, timed or not, include those on the perfect crystal, and the semilocal search for the defect's structures."]}}